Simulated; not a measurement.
{"formula": "AgCuS", "space_group": "Cmcm", "property": "Seebeck coefficient against doping and temperature", "of": {"carriers": "holes"}, "method": {"name": "Boltzmann equation at a constant relaxation time, on r²SCAN's bands with spin–orbit coupling", "program": "The DFT code and BoltzTraP2 26.3.1", "known_error": "In our tests on 18 doped crystals with gaps under 1 eV in r²SCAN, it missed 76 measured coefficients by 24 μV/K in the median, and nine in ten by under 100. Our checks add no k-points between the lines that a note describes, so a value can occasionally be off by several times what they show, above all where many bands cross near an edge, as in a supercell."}, "notes": ["The undoped values hang on the gap, and the coefficient above all on the assumption that electrons and holes have the same relaxation time. At 300 K they hold only for a perfect crystal, since a real one's defects can outnumber so few carriers.", "Each mass is that of one parabolic band with as many holes and the same conductivity or Seebeck coefficient. Those are of the holes alone, and count the undoped crystal's own among them.", "The values without an axis are for grains of all orientations side by side.", "While one sign of carrier conducts, the coefficient depends on how the relaxation time changes with energy, and not on its length. The second set of values has scattering in proportion to the density of states, which in doped crystals missed measurements by more, nearly always falling short, and sometimes had the wrong sign.", "Doping only moves the Fermi level in the static crystal's bands, which is crude at 10²¹ per cm³. Phonon drag and polarons are left out, and whether the crystal can be so doped or so heated isn't calculated.", "The remaining notes are on the crystal's structure and ground state.", "r²SCAN puts Cu's and Ag's filled d levels too high, so such a compound's gap is typically 0.6 to 1.1 eV too narrow, and can close."], "caution": "Some of these results are doubtful; see the notes after them.", "structure": {"cell": {"a": 3.93, "b": 6.766, "c": 8.273}, "sites": [["Ag", "4a", 0, 0, 0], ["Cu", "4c", 0, 0.4709, 0.25], ["S", "4c", 0, 0.8071, 0.25]], "relaxed_in": "r²SCAN", "starting_structure": "a measured one from the Crystallography Open Database"}, "values": {"net_doping_per_cm3": [1e+18, 1e+19, 1e+20, 1e+21], "seebeck_coefficient_microvolt_per_K": {"300 K": [457, 264, 102, 49], "600 K": [null, 337, 183, 88], "900 K": [null, null, 237, 120]}, "seebeck_coefficient_with_scattering_by_density_of_states_microvolt_per_K": {"300 K": [406, 213, 60, 16], "600 K": [231, 286, 118, 31], "900 K": [null, 158, 161, 53]}, "seebeck_coefficient_by_axis_microvolt_per_K": {"a": {"300 K": [454, 260, 96, 40], "600 K": [253, 339, 170, 75], "900 K": [39, 158, 224, 106]}, "b": {"300 K": [468, 275, 117, 63], "600 K": [null, 362, 214, 108], "900 K": [null, null, 279, 142]}, "c": {"300 K": [463, 270, 105, 39], "600 K": [-359, 237, 174, 67], "900 K": [-374, -300, 165, 92]}}, "conductivity_over_relaxation_time_1e18_per_ohm_m_s": {"300 K": [0.052, 0.51, 4.6, 34], "600 K": [0.14, 0.47, 4.2, 34], "900 K": [1.0, 1.1, 4.0, 34]}, "conductivity_over_relaxation_time_by_axis_1e18_per_ohm_m_s": {"a": {"300 K": [0.11, 1.1, 9.4, 55], "600 K": [0.24, 0.94, 8.3, 54], "900 K": [1.5, 1.7, 7.4, 53]}, "b": {"300 K": [0.034, 0.33, 3.3, 42], "600 K": [0.11, 0.35, 3.4, 42], "900 K": [0.86, 0.92, 3.8, 43]}, "c": {"300 K": [0.01, 0.1, 0.97, 5.6], "600 K": [0.077, 0.11, 0.87, 5.5], "900 K": [0.68, 0.53, 0.82, 5.3]}}, "undoped_seebeck_coefficient_microvolt_per_K": {"300 K": null, "600 K": null, "900 K": null}, "undoped_seebeck_coefficient_with_scattering_by_density_of_states_microvolt_per_K": {"300 K": null, "600 K": null, "900 K": null}, "undoped_seebeck_coefficient_by_axis_microvolt_per_K": {"a": {"300 K": 509, "600 K": 132, "900 K": 23}, "b": {"300 K": null, "600 K": null, "900 K": null}, "c": {"300 K": -636, "600 K": -447, "900 K": -380}}, "undoped_conductivity_over_relaxation_time_1e18_per_ohm_m_s": {"300 K": 0.00086, "600 K": 0.14, "900 K": 1.0}, "undoped_conductivity_over_relaxation_time_by_axis_1e18_per_ohm_m_s": {"a": {"300 K": 0.0013, "600 K": 0.2, "900 K": 1.5}, "b": {"300 K": null, "600 K": null, "900 K": 0.86}, "c": {"300 K": 0.00056, "600 K": 0.094, "900 K": 0.7}}, "undoped_carriers_of_each_sign_per_cm3": {"300 K": 9000000000000000.0, "600 K": 1.5e+18, "900 K": 1.1e+19}, "fermi_level_below_the_valence_band_top_eV": {"300 K": [-0.07, -0.01, 0.09, 0.33], "600 K": [-0.17, -0.08, 0.06, 0.32], "900 K": [-0.17, -0.14, 0.01, 0.3]}, "conductivity_mass_in_electron_masses": {"300 K": [0.54, 0.55, 0.62, 0.83], "600 K": [0.62, 0.63, 0.67, 0.83], "900 K": [0.7, 0.7, 0.72, 0.83]}, "seebeck_mass_in_electron_masses": {"300 K": [0.76, 0.76, 0.79, 1.7], "600 K": [null, 0.84, 0.89, 1.5], "900 K": [null, null, 1.1, 1.5]}, "highest_power_factor_over_relaxation_time_1e10_W_per_m_K2_s": {"300 K": 8.3, "600 K": null, "900 K": null}, "doping_at_that_power_factor_per_cm3": {"300 K": 1e+21, "600 K": null, "900 K": null}, "seebeck_coefficient_at_that_power_factor_microvolt_per_K": {"300 K": 49, "600 K": null, "900 K": null}, "with_a_coefficient_of_at_least_100_microvolt_per_K": {"highest_power_factor_over_relaxation_time_1e10_W_per_m_K2_s": {"300 K": 4.9, "600 K": null}, "doping_at_that_power_factor_per_cm3": {"300 K": 5e+19, "600 K": null}, "seebeck_coefficient_at_that_power_factor_microvolt_per_K": {"300 K": 138, "600 K": null}}, "gap_of_these_bands_eV": 0.4}, "ground_state": {"method": "r²SCAN", "program": "dft", "energy_above_hull_meV_per_atom": 17, "magnetic_order": "none"}, "notes_on_the_results": {"notes": ["The undoped crystal's own electrons and holes change the coefficient by 10 μV/K or more up to 10¹⁹ per cm³ at 600 K and up to 10²⁰ at 900 K, and the second set's often at heavier doping and lower temperature too. Those values, of which some even have their sign reversed, hang on the gap, and on giving electrons and holes the same relaxation time. r²SCAN usually makes a gap too narrow. HSE06 gives these bands a gap of 1.03 eV.", "The bands have a gap of 0.40 eV, against a gap of 0.40 eV without spin–orbit coupling.", "Within 0.3 eV of their top, the valence bands have maxima at Γ (one valley) and at the zone-boundary point k = (0, 0, 0.5) (one valley, shared by 2 bands, 0.29 eV lower). Here k is in the reciprocal axes of the conventional cell. Valleys with a barrier of under 15 meV between them count as one. Where two bands cross, the interpolation can make the crossing look like a valley.", "The sums count the calculated bands' states within 1.2 eV of the band edges, with BoltzTraP2's limit on the Fermi function's argument (fd._FD_XMAX) set to 60. For the second set, our script finds the mean squared velocity at each energy in bins of 0.005 meV, on up to eight randomly shifted k-meshes.", "BoltzTraP2 interpolated the bands from 1,147 k-points that symmetry leaves distinct, and misses further points near the edges by about 1 meV. The crystal's lattice planes lie up to 8.3 Å apart, so each k-point near a band edge was put on a line of 12 across the zone, at right angles to those planes. As a check, the sums were repeated with lines of half as many, and with a Fourier series that is smoother from one line to the next, each time with other random shifts. That changes the given tables of Seebeck coefficients and conductivities by 5% or less, with a coefficient's size taken as at least 86 μV/K and at most 500. Any that it changes by over 5%, or doesn't give, is null, as is an axis's coefficient wherever its conductivity is. So is any mass or power factor that rests on one, or itself changes by over 10%, or whose best doping isn't settled.", "The highest power factor is sought among the dopings of 10¹⁷ to 10²¹ per cm³ that give the coefficient the carriers' own sign, and leave the Fermi level within 0.5 eV of the gap. At 300 K it is still rising at one of those limits. At 300 K its coefficient is under 100 μV/K in size, so the carriers' own conduction of heat would leave a poor thermoelectric."]}, "run_times": {"this_property": ["r²SCAN+SOC single point with band energies, 3 runs (6 atoms, 192 k-points): from 12 s (bands at 78 k-points) to 23 s (bands at 254 k-points) on 16 vCPUs (AMD EPYC), summing to 56 s.", "r²SCAN+SOC single point with band energies, 3 runs (6 atoms, 192 k-points): from 1.8 min (bands at 220 k-points) to 2.7 min (bands at 221 k-points) on 4 vCPUs (Intel Xeon), summing to 7.0 min.", "BoltzTraP2, band interpolation and Boltzmann transport, 3 runs (6 atoms, 6 bands): from 11 s (933 irreducible k-points) to 17 s (1,147 irreducible k-points) on 4 vCPUs (AMD EPYC), summing to 44 s.", "BoltzTraP2, band interpolation and search for valleys (6 atoms, 6 bands, 491 irreducible k-points): 4 s on 4 vCPUs (AMD EPYC).", "Together these used 46 vCPU-minutes."]}}